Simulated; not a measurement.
{"material": "amorphous Si₁O₁.₄₅N₀.₃₆ on Ge", "family": "amorphous insulators on silicon, germanium and other cubic channels", "design": {"channel": "Ge", "host": "Si", "guest": null, "share": 0.1, "nitrogen": 0.2}, "what": "one periodic stack of amorphous Si₁O₁.₄₅N₀.₃₆ and Ge(001), with two interfaces", "formula": "Ge88N22O87Si52", "method": "A stack is periodic, with two abrupt interfaces on Ge(001), and has no native oxide, interlayer, hydrogen or fixed charge. The insulator has just enough extra anions to take the electrons of the faces' cut bonds. The insulator was melted and quenched between the faces by the learned potential PET-MAD, with every mass set to 25 u, under restraints that keep the channel whole, its back bonds free of anions, the anions apart and the film unpolarised. Then r²SCAN relaxed it for up to about eight steps at one k-point, with the channel's inner planes held, and lined up the two sides by the potentials at their atoms. The insulator's edges are medians over 6 cells of the glass alone, which PET-MAD quenched and r²SCAN relaxed. They are from PBE0 with 1/ε∞ of exact exchange, in one snapshot of PET-MAD's zero-point and 300 K vibrations. The channel's edges are HSE06's at r²SCAN's lattice, with the valence edge raised as spin–orbit coupling raises r²SCAN's. The code is our DFT code, but for the channel's lattice and spin–orbit shift and the glass's ε∞, which are VASP's.", "check_against_measurements": {"summary": "This method failed its check, against internal photoemission from one group on 12 channels and photoemission from seven groups on silicon. Between channels, a change in the insulator's conduction edge over the channel's valence edge was 0.68 eV off (root mean square), where 0.5 was allowed and predicting no change gives 0.70. A change of insulator was 0.69 eV off for electrons, against 0.64, and 0.87 for holes, against 0.92. Without silica, both were about twice as far off as predicting no change. Against internal photoemission, the conduction edges of insulators other than silica lay 0.5 eV too low on silicon, on average, and 0.5 eV too high on germanium. Barriers for holes were 0.7 eV too high on average, and Al₂O₃'s and HfO₂'s on silicon 0.9 to 2.3 eV too high. Nine of the alloy channels weren't compared, SiGe among them. The channel's gap, which the barrier for electrons subtracts, is unchecked, as are the density, the permittivity and the bonds.", "properties": {}}, "caveats": ["The potential feels no long-range field, and it sets where the ions near the interface end up, and so the interface's dipole. Melting eight pairs again in r²SCAN moved their mean barriers by up to 0.7 eV, and the standard errors leave that out.", "A stack has a gap if r²SCAN gives it over 0.3 eV at its one k-point. The others are averaged in, and the mean is unsound if they are the majority.", "By our own rule, a cell is partly crystallised if its cations' strongest Bragg peak is over half a perfect crystal's. Glassy ones have 0.15 to 0.4 of it, and some lie between.", "The hybrid's gaps of these glasses can miss those of real films by about 2 eV either way. Silica's is 9.9 eV against a measured 8.9 (Afanas'ev and Stesmans, 2000)."], "this_stack": {"electron_barrier_ev": null, "hole_barrier_ev": null, "r2scan_gap_at_one_k_point_ev": 0.043}, "mean_of_all_stacks": {"electron_barrier_ev": null, "hole_barrier_ev": null, "percent_with_a_gap": 10.0}, "partly_crystallised": false, "strongest_bragg_peak_of_the_cations": 0.198, "mean_atom_of_the_channel_faces": {"bonds_to_insulator_anions": 1.5, "bonds_to_insulator_cations": 0.0, "bonds_along_the_face": 0.25, "share_with_under_four_bonds": 0.25}, "largest_force_left_ev_angstrom": 0.076, "quench_ps": 13.8, "structure_from_learned_potential": {"lattice_angstrom": [[11.361, 0.0, 0.0], [0.0, 11.361, 0.0], [0.0, 0.0, 33.981]], "sites_fractional": [["Ge", 0.0063, 0.0221, 0.4155], ["Ge", 0.2347, 0.2212, 0.4164], ["Ge", 0.0431, 0.5209, 0.4177], ["Ge", 0.2397, 0.7543, 0.4205], ["Ge", 0.5364, 0.9905, 0.4114], ["Ge", 0.7588, 0.296, 0.4182], ["Ge", 0.5277, 0.5261, 0.4344], ["Ge", 0.7439, 0.7485, 0.4362], ["Ge", 0.1365, 0.3728, 0.3743], ["Ge", 0.3855, 0.1169, 0.3782], ["Ge", 0.1159, 0.873, 0.3755], ["Ge", 0.3814, 0.6262, 0.383], ["Ge", 0.6124, 0.3914, 0.3787], ["Ge", 0.8692, 0.142, 0.3773], ["Ge", 0.6511, 0.8526, 0.3739], ["Ge", 0.8708, 0.6251, 0.3839], ["Ge", 0.0017, 0.2549, 0.3342], ["Ge", 0.2505, 0.9995, 0.3357], ["Ge", 0.9915, 0.7423, 0.3361], ["Ge", 0.26, 0.5041, 0.3357], ["Ge", 0.4999, 0.252, 0.3362], ["Ge", 0.753, 0.0047, 0.3349], ["Ge", 0.501, 0.7474, 0.3358], ["Ge", 0.7527, 0.504, 0.3367], ["Ge", 0.125, 0.125, 0.2925], ["Ge", 0.375, 0.375, 0.2925], ["Ge", 0.125, 0.625, 0.2925], ["Ge", 0.375, 0.875, 0.2925], ["Ge", 0.625, 0.125, 0.2925], ["Ge", 0.875, 0.375, 0.2925], ["Ge", 0.625, 0.625, 0.2925], ["Ge", 0.875, 0.875, 0.2925], ["Ge", 0.0, 0.0, 0.2507], ["Ge", 0.25, 0.25, 0.2507], ["Ge", 0.0, 0.5, 0.2507], ["Ge", 0.25, 0.75, 0.2507], ["Ge", 0.5, 0.0, 0.2507], ["Ge", 0.75, 0.25, 0.2507], ["Ge", 0.5, 0.5, 0.2507], ["Ge", 0.75, 0.75, 0.2507], ["Ge", 0.125, 0.375, 0.209], ["Ge", 0.375, 0.125, 0.209], ["Ge", 0.125, 0.875, 0.209], ["Ge", 0.375, 0.625, 0.209], ["Ge", 0.625, 0.375, 0.209], ["Ge", 0.875, 0.125, 0.209], ["Ge", 0.625, 0.875, 0.209], ["Ge", 0.875, 0.625, 0.209], ["Ge", 0.0, 0.25, 0.1672], ["Ge", 0.25, 0.0, 0.1672], ["Ge", 0.0, 0.75, 0.1672], ["Ge", 0.25, 0.5, 0.1672], ["Ge", 0.5, 0.25, 0.1672], ["Ge", 0.75, 0.0, 0.1672], ["Ge", 0.5, 0.75, 0.1672], ["Ge", 0.75, 0.5, 0.1672], ["Ge", 0.125, 0.125, 0.1254], ["Ge", 0.375, 0.375, 0.1254], ["Ge", 0.125, 0.625, 0.1254], ["Ge", 0.375, 0.875, 0.1254], ["Ge", 0.625, 0.125, 0.1254], ["Ge", 0.875, 0.375, 0.1254], ["Ge", 0.625, 0.625, 0.1254], ["Ge", 0.875, 0.875, 0.1254], ["Ge", 0.9982, 0.0025, 0.084], ["Ge", 0.2502, 0.2475, 0.0846], ["Ge", 0.0038, 0.4998, 0.0812], ["Ge", 0.2541, 0.746, 0.084], ["Ge", 0.5073, 0.9961, 0.0811], ["Ge", 0.7574, 0.2443, 0.0811], ["Ge", 0.5138, 0.4882, 0.0889], ["Ge", 0.7562, 0.7541, 0.0824], ["Ge", 0.137, 0.375, 0.0403], ["Ge", 0.377, 0.1255, 0.0431], ["Ge", 0.1219, 0.8714, 0.046], ["Ge", 0.4006, 0.621, 0.0506], ["Ge", 0.6295, 0.3745, 0.0422], ["Ge", 0.8998, 0.1386, 0.0377], ["Ge", 0.6429, 0.8814, 0.036], ["Ge", 0.8879, 0.6359, 0.0397], ["Ge", 0.0624, 0.2285, 0.9916], ["Ge", 0.2331, 0.0067, 0.0059], ["Ge", 0.0017, 0.7751, 0.9938], ["Ge", 0.3097, 0.4697, 0.0103], ["Ge", 0.4557, 0.2951, 0.0062], ["Ge", 0.8, 0.9956, 0.9948], ["Ge", 0.5609, 0.6968, 0.0075], ["Ge", 0.7256, 0.5389, 0.0069], ["Si", 0.0567, 0.8804, 0.6243], ["O", 0.4341, 0.5172, 0.9221], ["N", 0.7721, 0.0586, 0.5838], ["Si", 0.6256, 0.6774, 0.674], ["Si", 0.2374, 0.6563, 0.6132], ["Si", 0.7956, 0.3051, 0.7155], ["O", 0.0955, 0.7987, 0.7162], ["Si", 0.5461, 0.2648, 0.9191], ["O", 0.7953, 0.1778, 0.4972], ["O", 0.9945, 0.4446, 0.5971], ["O", 0.8534, 0.3599, 0.5397], ["Si", 0.5208, 0.5338, 0.7467], ["O", 0.6473, 0.3605, 0.9285], ["Si", 0.8083, 0.9089, 0.583], ["O", 0.4044, 0.0883, 0.4884], ["O", 0.0839, 0.949, 0.775], ["O", 0.5432, 0.9519, 0.8547], ["O", 0.7634, 0.7142, 0.6827], ["Si", 0.1566, 0.199, 0.8386], ["O", 0.5152, 0.8842, 0.5198], ["O", 0.5575, 0.8015, 0.6621], ["N", 0.1907, 0.7987, 0.6183], ["O", 0.4145, 0.229, 0.6767], ["Si", 0.3954, 0.1985, 0.7932], ["Si", 0.0516, 0.5614, 0.7687], ["O", 0.7284, 0.9021, 0.8104], ["O", 0.6922, 0.3436, 0.8398], ["Si", 0.6332, 0.3539, 0.7958], ["N", 0.0901, 0.7362, 0.9499], ["N", 0.5997, 0.9996, 0.4569], ["O", 0.2792, 0.7935, 0.7605], ["Si", 0.6221, 0.0767, 0.579], ["O", 0.6833, 0.7756, 0.8777], ["Si", 0.3752, 0.3197, 0.7118], ["O", 0.9326, 0.4882, 0.7771], ["O", 0.4189, 0.6099, 0.7673], ["N", 0.08, 0.8082, 0.8534], ["O", 0.7568, 0.9793, 0.8832], ["Si", 0.5261, 0.0166, 0.4995], ["O", 0.2637, 0.4008, 0.6996], ["O", 0.3078, 0.7285, 0.9185], ["O", 0.2771, 0.6434, 0.7027], ["Si", 0.5038, 0.4093, 0.5256], ["Si", 0.9824, 0.716, 0.8293], ["N", 0.2457, 0.2676, 0.4673], ["O", 0.6221, 0.647, 0.4417], ["O", 0.2947, 0.8709, 0.6887], ["O", 0.6985, 0.5701, 0.8983], ["Si", 0.4349, 0.9437, 0.8237], ["Si", 0.595, 0.8383, 0.5569], ["Si", 0.5138, 0.5981, 0.5974], ["O", 0.1421, 0.0957, 0.4206], ["O", 0.9439, 0.0187, 0.4637], ["O", 0.7698, 0.1817, 0.6936], ["Si", 0.8207, 0.3105, 0.8582], ["Si", 0.2143, 0.5814, 0.8399], ["N", 0.7435, 0.3217, 0.7634], ["N", 0.0276, 0.7054, 0.7818], ["Si", 0.1747, 0.9271, 0.8621], ["O", 0.1104, 0.2858, 0.8738], ["O", 0.5086, 0.4904, 0.5658], ["O", 0.0867, 0.1947, 0.7951], ["O", 0.9351, 0.2239, 0.5994], ["O", 0.7749, 0.814, 0.6167], ["O", 0.5998, 0.3177, 0.655], ["Si", 0.802, 0.9615, 0.7751], ["Si", 0.2164, 0.8201, 0.9394], ["N", 0.1361, 0.0977, 0.9795], ["Si", 0.1984, 0.5266, 0.6923], ["O", 0.7714, 0.0824, 0.9527], ["O", 0.2876, 0.5826, 0.975], ["N", 0.2704, 0.477, 0.8653], ["O", 0.5475, 0.173, 0.6041], ["O", 0.1407, 0.3701, 0.5296], ["O", 0.4924, 0.4837, 0.4836], ["O", 0.5964, 0.4879, 0.7843], ["Si", 0.7603, 0.3168, 0.5056], ["O", 0.7989, 0.4874, 0.9643], ["O", 0.5845, 0.6215, 0.7159], ["Si", 0.7421, 0.1001, 0.9061], ["Si", 0.7164, 0.0487, 0.6964], ["O", 0.4448, 0.3137, 0.8907], ["Si", 0.3704, 0.7256, 0.7885], ["O", 0.893, 0.0561, 0.7957], ["Si", 0.9192, 0.0939, 0.5797], ["O", 0.2522, 0.3636, 0.9315], ["O", 0.5636, 0.7083, 0.5718], ["N", 0.5803, 0.938, 0.5944], ["O", 0.9102, 0.3093, 0.8216], ["Si", 0.2465, 0.3054, 0.5559], ["O", 0.15, 0.5227, 0.8011], ["O", 0.2797, 0.8795, 0.9777], ["O", 0.9709, 0.8039, 0.6538], ["N", 0.3837, 0.3199, 0.5311], ["O", 0.9752, 0.1004, 0.5362], ["O", 0.3825, 0.6392, 0.6132], ["O", 0.889, 0.8765, 0.9789], ["O", 0.6083, 0.1483, 0.9023], ["Si", 0.036, 0.0596, 0.801], ["Si", 0.6858, 0.4275, 0.6466], ["N", 0.7665, 0.3811, 0.4603], ["N", 0.8514, 0.669, 0.8376], ["O", 0.7673, 0.4185, 0.687], ["O", 0.894, 0.6746, 0.9139], ["O", 0.8848, 0.8684, 0.7512], ["O", 0.8515, 0.4061, 0.8921], ["O", 0.7375, 0.8499, 0.5454], ["O", 0.3458, 0.2388, 0.7503], ["Si", 0.1166, 0.3675, 0.9143], ["O", 0.4289, 0.0595, 0.7958], ["Si", 0.8887, 0.3556, 0.5862], ["O", 0.9324, 0.3027, 0.7331], ["O", 0.7725, 0.3985, 0.61], ["O", 0.0102, 0.2395, 0.4767], ["Si", 0.6758, 0.8991, 0.8549], ["O", 0.4932, 0.7078, 0.9612], ["O", 0.7114, 0.0195, 0.7438], ["O", 0.2196, 0.3611, 0.5987], ["N", 0.2388, 0.1598, 0.5446], ["O", 0.3023, 0.6866, 0.8276], ["O", 0.4892, 0.2271, 0.9613], ["N", 0.0995, 0.6753, 0.8656], ["O", 0.8274, 0.1892, 0.8827], ["O", 0.0683, 0.4526, 0.4635], ["N", 0.388, 0.9762, 0.632], ["O", 0.0907, 0.5345, 0.724], ["Si", 0.8312, 0.82, 0.6603], ["Si", 0.5241, 0.9329, 0.6419], ["Si", 0.7485, 0.4567, 0.9206], ["Si", 0.1151, 0.334, 0.4845], ["O", 0.4673, 0.824, 0.7996], ["Si", 0.35, 0.4194, 0.8992], ["O", 0.2949, 0.2191, 0.8274], ["O", 0.4768, 0.4155, 0.7239], ["O", 0.1902, 0.9265, 0.9095], ["Si", 0.7837, 0.6731, 0.8802], ["Si", 0.0341, 0.6434, 0.9127], ["O", 0.0658, 0.5041, 0.9161], ["O", 0.8042, 0.9498, 0.6783], ["Si", 0.8893, 0.3533, 0.7765], ["Si", 0.2625, 0.9146, 0.644], ["O", 0.5884, 0.0955, 0.5333], ["O", 0.5168, 0.2716, 0.7992], ["Si", 0.3257, 0.1959, 0.5053], ["O", 0.1798, 0.5862, 0.575], ["O", 0.6287, 0.3373, 0.5235], ["N", 0.1682, 0.5508, 0.6445], ["Si", 0.9311, 0.1318, 0.493], ["N", 0.6087, 0.5639, 0.6384], ["O", 0.0319, 0.3033, 0.9475], ["N", 0.9576, 0.9467, 0.5922], ["O", 0.3086, 0.9268, 0.8449], ["Si", 0.2367, 0.7743, 0.716], ["Si", 0.0232, 0.8319, 0.7552], ["N", 0.5881, 0.0536, 0.6697], ["Si", 0.384, 0.6334, 0.943], ["O", 0.1259, 0.6496, 0.4287], ["Si", 0.533, 0.1911, 0.6518], ["Si", 0.1318, 0.4755, 0.6025], ["N", 0.1071, 0.0526, 0.8463], ["O", 0.1348, 0.9873, 0.6443]]}, "structure_after_r2scan": {"lattice_angstrom": [[11.361, 0.0, 0.0], [0.0, 11.361, 0.0], [0.0, 0.0, 33.981]], "sites_fractional": [["Ge", 0.0004, 0.017, 0.4138], ["Ge", 0.227, 0.2204, 0.4133], ["Ge", 0.0296, 0.5103, 0.4134], ["Ge", 0.2261, 0.7374, 0.4324], ["Ge", 0.533, 0.9925, 0.4088], ["Ge", 0.7496, 0.2977, 0.417], ["Ge", 0.5192, 0.5251, 0.4326], ["Ge", 0.7342, 0.7461, 0.4362], ["Ge", 0.1314, 0.3689, 0.3709], ["Ge", 0.3807, 0.1177, 0.3763], ["Ge", 0.1235, 0.8642, 0.3778], ["Ge", 0.3733, 0.6333, 0.383], ["Ge", 0.6062, 0.3914, 0.3756], ["Ge", 0.862, 0.1379, 0.3762], ["Ge", 0.6479, 0.8518, 0.373], ["Ge", 0.8623, 0.6284, 0.3824], ["Ge", 0.9969, 0.249, 0.3334], ["Ge", 0.2464, 0.9951, 0.3357], ["Ge", 0.9932, 0.7433, 0.3366], ["Ge", 0.2589, 0.5056, 0.3359], ["Ge", 0.4973, 0.2498, 0.3347], ["Ge", 0.7492, 0.0013, 0.334], ["Ge", 0.4992, 0.7454, 0.3355], ["Ge", 0.7504, 0.5043, 0.3358], ["Ge", 0.125, 0.125, 0.2925], ["Ge", 0.375, 0.375, 0.2925], ["Ge", 0.125, 0.625, 0.2925], ["Ge", 0.375, 0.875, 0.2925], ["Ge", 0.625, 0.125, 0.2925], ["Ge", 0.875, 0.375, 0.2925], ["Ge", 0.625, 0.625, 0.2925], ["Ge", 0.875, 0.875, 0.2925], ["Ge", 0.0, 0.0, 0.2507], ["Ge", 0.25, 0.25, 0.2507], ["Ge", 0.0, 0.5, 0.2507], ["Ge", 0.25, 0.75, 0.2507], ["Ge", 0.5, 0.0, 0.2507], ["Ge", 0.75, 0.25, 0.2507], ["Ge", 0.5, 0.5, 0.2507], ["Ge", 0.75, 0.75, 0.2507], ["Ge", 0.125, 0.375, 0.209], ["Ge", 0.375, 0.125, 0.209], ["Ge", 0.125, 0.875, 0.209], ["Ge", 0.375, 0.625, 0.209], ["Ge", 0.625, 0.375, 0.209], ["Ge", 0.875, 0.125, 0.209], ["Ge", 0.625, 0.875, 0.209], ["Ge", 0.875, 0.625, 0.209], ["Ge", 0.0, 0.25, 0.1672], ["Ge", 0.25, 0.0, 0.1672], ["Ge", 0.0, 0.75, 0.1672], ["Ge", 0.25, 0.5, 0.1672], ["Ge", 0.5, 0.25, 0.1672], ["Ge", 0.75, 0.0, 0.1672], ["Ge", 0.5, 0.75, 0.1672], ["Ge", 0.75, 0.5, 0.1672], ["Ge", 0.125, 0.125, 0.1254], ["Ge", 0.375, 0.375, 0.1254], ["Ge", 0.125, 0.625, 0.1254], ["Ge", 0.375, 0.875, 0.1254], ["Ge", 0.625, 0.125, 0.1254], ["Ge", 0.875, 0.375, 0.1254], ["Ge", 0.625, 0.625, 0.1254], ["Ge", 0.875, 0.875, 0.1254], ["Ge", 0.9957, 0.0039, 0.083], ["Ge", 0.2469, 0.2473, 0.084], ["Ge", 0.0008, 0.5005, 0.0812], ["Ge", 0.2509, 0.7494, 0.0841], ["Ge", 0.5043, 0.997, 0.0808], ["Ge", 0.7537, 0.2474, 0.0808], ["Ge", 0.5099, 0.4913, 0.0882], ["Ge", 0.7537, 0.756, 0.0816], ["Ge", 0.1298, 0.3744, 0.0398], ["Ge", 0.3724, 0.1244, 0.0421], ["Ge", 0.116, 0.869, 0.0446], ["Ge", 0.3909, 0.6218, 0.0503], ["Ge", 0.6229, 0.3736, 0.0411], ["Ge", 0.8881, 0.1342, 0.0361], ["Ge", 0.6325, 0.8776, 0.0349], ["Ge", 0.8809, 0.6327, 0.0389], ["Ge", 0.0494, 0.229, 0.9909], ["Ge", 0.2242, 0.0079, 0.0036], ["Ge", 0.9917, 0.7726, 0.9929], ["Ge", 0.3004, 0.4722, 0.0104], ["Ge", 0.4462, 0.2974, 0.0058], ["Ge", 0.786, 0.9907, 0.9927], ["Ge", 0.5477, 0.6935, 0.0064], ["Ge", 0.7148, 0.539, 0.0063], ["Si", 0.0312, 0.8803, 0.6195], ["O", 0.4129, 0.5166, 0.9174], ["N", 0.7458, 0.0572, 0.5793], ["Si", 0.6022, 0.6772, 0.6715], ["Si", 0.2135, 0.6538, 0.6102], ["Si", 0.7673, 0.3061, 0.7139], ["O", 0.0653, 0.8021, 0.7132], ["Si", 0.5244, 0.2683, 0.9171], ["O", 0.7783, 0.1765, 0.4921], ["O", 0.9758, 0.4384, 0.5938], ["O", 0.8337, 0.3541, 0.5379], ["Si", 0.4959, 0.5354, 0.7441], ["O", 0.6235, 0.3672, 0.9257], ["Si", 0.7832, 0.9079, 0.579], ["O", 0.3856, 0.0854, 0.4832], ["O", 0.0537, 0.9484, 0.7733], ["O", 0.5171, 0.9509, 0.8513], ["O", 0.7399, 0.7156, 0.6791], ["Si", 0.1292, 0.1978, 0.8362], ["O", 0.4874, 0.8816, 0.517], ["O", 0.5331, 0.8011, 0.6594], ["N", 0.1662, 0.7972, 0.6145], ["O", 0.3904, 0.2324, 0.6738], ["Si", 0.3685, 0.2003, 0.7905], ["Si", 0.0244, 0.5622, 0.766], ["O", 0.6984, 0.8963, 0.8062], ["O", 0.6648, 0.3457, 0.8379], ["Si", 0.6051, 0.3567, 0.7941], ["N", 0.0766, 0.7344, 0.9477], ["N", 0.5857, 0.9902, 0.4558], ["O", 0.2482, 0.7937, 0.7577], ["Si", 0.5957, 0.0766, 0.5761], ["O", 0.667, 0.7877, 0.8779], ["Si", 0.3509, 0.3226, 0.7094], ["O", 0.9063, 0.4886, 0.7746], ["O", 0.3907, 0.6131, 0.7621], ["N", 0.0584, 0.8069, 0.8505], ["O", 0.7357, 0.9951, 0.8743], ["Si", 0.5048, 0.0124, 0.4966], ["O", 0.2408, 0.4055, 0.697], ["O", 0.2951, 0.7278, 0.9166], ["O", 0.2485, 0.6508, 0.6978], ["Si", 0.4864, 0.406, 0.5232], ["Si", 0.959, 0.7168, 0.8274], ["N", 0.2287, 0.2636, 0.4646], ["O", 0.616, 0.6417, 0.4413], ["O", 0.2634, 0.8783, 0.6861], ["O", 0.6744, 0.5816, 0.8989], ["Si", 0.4099, 0.9454, 0.8198], ["Si", 0.5682, 0.8356, 0.554], ["Si", 0.4903, 0.596, 0.5948], ["O", 0.1337, 0.0957, 0.4133], ["O", 0.9388, 0.0197, 0.4622], ["O", 0.7407, 0.184, 0.691], ["Si", 0.7941, 0.317, 0.8566], ["Si", 0.1918, 0.5822, 0.8365], ["N", 0.7149, 0.3237, 0.7614], ["N", 0.9979, 0.706, 0.7791], ["Si", 0.1516, 0.9272, 0.8594], ["O", 0.0858, 0.2881, 0.8712], ["O", 0.4873, 0.4881, 0.5629], ["O", 0.057, 0.1935, 0.7932], ["O", 0.9073, 0.2205, 0.5986], ["O", 0.7481, 0.8164, 0.6133], ["O", 0.5754, 0.3186, 0.6498], ["Si", 0.7736, 0.9602, 0.7722], ["Si", 0.2023, 0.819, 0.9368], ["N", 0.133, 0.1046, 0.977], ["Si", 0.1736, 0.53, 0.6898], ["O", 0.7539, 0.0694, 0.949], ["O", 0.2745, 0.5788, 0.973], ["N", 0.2542, 0.4759, 0.8599], ["O", 0.5185, 0.1711, 0.6009], ["O", 0.1229, 0.3633, 0.5269], ["O", 0.4744, 0.4769, 0.4803], ["O", 0.5682, 0.4912, 0.7826], ["Si", 0.7424, 0.3145, 0.5033], ["O", 0.7802, 0.49, 0.962], ["O", 0.5626, 0.6211, 0.7132], ["Si", 0.7217, 0.1031, 0.9036], ["Si", 0.6906, 0.05, 0.6936], ["O", 0.4231, 0.3116, 0.8875], ["Si", 0.3443, 0.7277, 0.7847], ["O", 0.8635, 0.0544, 0.7935], ["Si", 0.8931, 0.0937, 0.5766], ["O", 0.2301, 0.3644, 0.9273], ["O", 0.5375, 0.7058, 0.5684], ["N", 0.5514, 0.9371, 0.5913], ["O", 0.8821, 0.3102, 0.8195], ["Si", 0.2288, 0.301, 0.5535], ["O", 0.1245, 0.5258, 0.7981], ["O", 0.2661, 0.8815, 0.9743], ["O", 0.9455, 0.8058, 0.6492], ["N", 0.3665, 0.3144, 0.5283], ["O", 0.9557, 0.11, 0.5342], ["O", 0.3586, 0.6368, 0.61], ["O", 0.8852, 0.8791, 0.9779], ["O", 0.5872, 0.1503, 0.9018], ["Si", 0.0063, 0.0586, 0.7996], ["Si", 0.6624, 0.4287, 0.644], ["N", 0.7479, 0.3839, 0.4587], ["N", 0.8284, 0.6695, 0.8371], ["O", 0.7404, 0.4189, 0.6848], ["O", 0.8762, 0.6796, 0.9125], ["O", 0.8559, 0.8685, 0.7475], ["O", 0.8253, 0.4188, 0.8884], ["O", 0.7097, 0.8485, 0.5419], ["O", 0.32, 0.2408, 0.7474], ["Si", 0.0927, 0.3661, 0.9125], ["O", 0.405, 0.0619, 0.7922], ["Si", 0.8663, 0.3529, 0.5847], ["O", 0.9038, 0.3024, 0.7312], ["O", 0.7516, 0.4019, 0.6076], ["O", 0.9921, 0.2429, 0.4722], ["Si", 0.652, 0.9042, 0.8514], ["O", 0.4821, 0.6983, 0.9595], ["O", 0.684, 0.0191, 0.7406], ["O", 0.202, 0.3582, 0.5959], ["N", 0.2241, 0.1555, 0.5415], ["O", 0.28, 0.6871, 0.8243], ["O", 0.4664, 0.2347, 0.9594], ["N", 0.0779, 0.6749, 0.8629], ["O", 0.8053, 0.2015, 0.884], ["O", 0.0628, 0.4562, 0.4609], ["N", 0.3638, 0.9735, 0.6295], ["O", 0.0658, 0.5376, 0.7213], ["Si", 0.806, 0.8224, 0.6569], ["Si", 0.5015, 0.932, 0.6398], ["Si", 0.7247, 0.464, 0.9188], ["Si", 0.1, 0.3332, 0.4812], ["O", 0.4406, 0.8276, 0.7943], ["Si", 0.329, 0.4177, 0.8956], ["O", 0.2669, 0.2184, 0.8244], ["O", 0.4545, 0.4166, 0.7209], ["O", 0.1723, 0.9231, 0.9065], ["Si", 0.7623, 0.6808, 0.8802], ["Si", 0.0154, 0.6439, 0.9108], ["O", 0.044, 0.5036, 0.9129], ["O", 0.7786, 0.9528, 0.6743], ["Si", 0.8611, 0.3541, 0.7745], ["Si", 0.2348, 0.9136, 0.6406], ["O", 0.5625, 0.0942, 0.5303], ["O", 0.4883, 0.2753, 0.797], ["Si", 0.3093, 0.1921, 0.5019], ["O", 0.1585, 0.5818, 0.5718], ["O", 0.61, 0.3329, 0.5207], ["N", 0.1445, 0.5489, 0.6414], ["Si", 0.916, 0.1344, 0.49], ["N", 0.5856, 0.5649, 0.6354], ["O", 0.0129, 0.3028, 0.9467], ["N", 0.9319, 0.9456, 0.5871], ["O", 0.2833, 0.9285, 0.8407], ["Si", 0.2066, 0.7791, 0.7132], ["Si", 0.9937, 0.8328, 0.7527], ["N", 0.5628, 0.0543, 0.6662], ["Si", 0.3692, 0.6306, 0.941], ["O", 0.124, 0.6327, 0.412], ["Si", 0.5076, 0.1929, 0.6487], ["Si", 0.1119, 0.4715, 0.5998], ["N", 0.0799, 0.0516, 0.8446], ["O", 0.1098, 0.9886, 0.6383]]}, "definitions": "The barrier for holes is the channel's valence edge less the insulator's, and that for electrons is the insulator's conduction edge less the channel's. By our own rule, the glass's valence edge passes over one filled level for every 20 anions, which in oxides usually puts it 0.2 to 0.7 eV under the highest, and with nitrogen can put it further. Its conduction edge passes over up to as many empty levels that are spread over fewer than ten atoms.", "notes_on_the_results": {"why_null": "Most of this design's stacks have no gap, so charge can cross their interfaces and pin the line-up. The mean barriers are left null, as are those of each stack with no gap."}, "run_times": ["r²SCAN and HSE06 on the channel's crystal in our DFT code (8 atoms): 44 s on 16 vCPUs (Intel Xeon).", "melt, quench and vibrations of the glass with PET-MAD, 6 runs (121 atoms): 1,526 to 1,768 s each on 4 vCPUs (Intel Xeon).", "r²SCAN relaxation of the glass in our DFT code, 6 runs (121 atoms): 119 to 493 s each on 16 vCPUs (AMD EPYC, Intel Xeon).", "levels of the glass in our DFT code, once with HSE06 and twice with dielectric-dependent PBE0, 6 runs (121 atoms): 172 to 542 s each on 16 vCPUs (AMD EPYC, Intel Xeon).", "melt and quench of the insulator on the channel with PET-MAD, 10 runs (249 atoms): 1,104 to 3,005 s each on 16 vCPUs (AMD EPYC, Intel Xeon).", "r²SCAN relaxation of the stack in our DFT code, 10 runs (249 atoms): 272 to 632 s each on 16 vCPUs (AMD EPYC, Intel Xeon)."]}